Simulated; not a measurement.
{"formula": "AgZnPO4", "space_group": "P2_1", "property": "relaxed structure and formation energy", "method": {"name": "r²SCAN", "program": "dft", "known_error": "On oxides and halides in our tests, it missed measured formation enthalpies by 0.07 eV per atom and volumes by 1% on average. Its competing phases and elements may have used any of our builds. Put on one zero, their energies agreed within 0.13 meV per atom in nine of ten, but about one magnetic run in fifty ended in another state."}, "notes": ["The hull is built from a list of measured and predicted phases of these elements, in the same method. Most of those were relaxed by a learned potential and then loosely by DFT, which in a few left the potential's cell as it was.", "In our tests the cohesive energies of 22 transition metals missed by 0.4 eV per atom on average, and a compound carries its elements' errors in proportion.", "A label such as Ag1 counts that element's sites, in the structure's order.", "The formation energy is relative to fcc Ag, hcp Zn, black P (measured enthalpies usually start from red P or else from white P, which lies higher) and O₂ molecules.", "r²SCAN puts Cu's and Ag's filled d levels too high, so such a compound's gap is typically 0.8 to 1.5 eV too narrow, and can close."], "caution": "Some of these results are doubtful; see the notes after them.", "values": {"formation_energy_eV_per_atom": -1.791, "energy_above_hull_meV_per_atom": 9, "cohesive_energy_eV_per_atom": 4.52, "band_gap_eV": 2.51, "gap_is_direct": false, "least_direct_gap_eV": 2.56, "density_g_per_cm3": 4.81, "volume_Å3_per_atom": 13.23, "magnetic_order": "none", "dimensions_of_bonding": 3, "is_polar": true, "nearest_neighbours_Å": {"P–O": 1.54, "Zn–O": 1.93, "Ag–O": 2.34}, "neighbours": {"Ag1": "4 O (2 at 2.34, 1 at 2.40 and 1 at 2.52 Å) [AgO₄, with angles of 85 to 129°]", "Ag2": "5 O (4 at 2.35 to 2.57 and 1 at 2.98 Å) [2 more O at 3.12 to 3.16 Å]", "Zn1 and Zn2": "4 O at 1.93 to 1.95 Å [ZnO₄ tetrahedron, angles 102 to 124°]", "P1 and P2": "4 O at 1.54 to 1.55 Å", "O1": "1 P at 1.54 Å, 1 Zn at 1.95 Å (P–O–Zn 128°) and 2 Ag at 2.43 and 2.98 Å", "O2, O3, O4, O5, O6, O7 and O8": "1 P at 1.54 to 1.55 Å, 1 Zn at 1.93 to 1.95 Å (P–O–Zn 120 to 137°) and 1 Ag at 2.34 to 2.57 Å"}, "shortest_distances_of_other_pairs_Å": {"Ag–Zn": 3.25, "Ag–P": 3.25}, "lowest_mixture_of_other_formulas": [{"formula": "Zn3(PO4)2", "space_group": "C2/c", "share_of_atoms": 0.619, "formation_energy_eV_per_atom": -2.133, "structure_is_from": "the Materials Project"}, {"formula": "Ag3PO4", "space_group": "C2/c", "share_of_atoms": 0.381, "formation_energy_eV_per_atom": -1.234, "structure_is_by_analogy": true}], "energy_above_that_mixture_meV_per_atom": 0}, "measured": ["Measured on ZnAgPO4 (P21/c): volume 14.08 Å³/atom (296 K, diffraction)."], "structure": {"cell": {"a": 5.009, "b": 8.322, "c": 8.889, "beta": 90.42}, "sites": [["Ag", "2a", 0.0392, 0, -0.0018], ["Ag", "2a", 0.459, 0.0055, 0.5073], ["Zn", "2a", 0.0555, 0.6927, 0.6689], ["Zn", "2a", 0.4785, 0.6879, 0.171], ["P", "2a", 0.0211, 0.3098, 0.6652], ["P", "2a", 0.4368, 0.2979, 0.1655], ["O", "2a", 0.1574, 0.7789, 0.474], ["O", "2a", 0.1641, 0.8195, 0.1967], ["O", "2a", 0.1734, 0.4703, 0.6519], ["O", "2a", 0.2301, 0.1745, 0.6821], ["O", "2a", 0.2565, 0.798, 0.8266], ["O", "2a", 0.3243, 0.2101, 0.3039], ["O", "2a", 0.3289, 0.4717, 0.163], ["O", "2a", 0.3403, 0.2139, 0.0199]], "relaxed_in": "r²SCAN", "before_relaxation": {"source": "a calculated one from the Alexandria database", "space_group": "P2_1", "cell": {"a": 5.101, "b": 8.468, "c": 9.098, "beta": 90.45}, "sites": [["Ag", "2a", 0.0526, 0, 0.0007], ["Ag", "2a", 0.443, 0.0132, 0.4943], ["Zn", "2a", 0.0623, 0.6989, 0.6723], ["Zn", "2a", 0.466, 0.6878, 0.1742], ["P", "2a", 0.0351, 0.3154, 0.662], ["P", "2a", 0.431, 0.3012, 0.1589], ["O", "2a", 0.1399, 0.7875, 0.4765], ["O", "2a", 0.1501, 0.8185, 0.2023], ["O", "2a", 0.1814, 0.4768, 0.6533], ["O", "2a", 0.2478, 0.1835, 0.6757], ["O", "2a", 0.2661, 0.8064, 0.8252], ["O", "2a", 0.3136, 0.2146, 0.2936], ["O", "2a", 0.3198, 0.4725, 0.1504], ["O", "2a", 0.3499, 0.2137, 0.0148]]}}, "notes_on_the_results": {"notes": ["DFT reaches this structure both by itself and after a learned potential has taken the relaxation's first steps. No distortion of lower symmetry was looked for, except any that an order of spins or orbitals brings, so the crystal may be unstable against one.", "Through its 4 O, Ag1 shares corners with 4 Zn and 4 P. Through its 5 O, Ag2 shares an edge with 1 Zn, and corners with 2 Ag (Ag–O–Ag 101°), 3 Zn and 5 P. Through its 4 O, Zn1 shares an edge with 1 Ag, and corners with 3 Ag and 4 P. Through its 4 O, Zn2 shares corners with 4 Ag and 4 P. Through its 4 O, P1 shares corners with 5 Ag and 4 Zn. Through its 4 O, P2 shares corners with 4 Ag and 4 Zn.", "The crystal lies 9 meV per atom above another structure of this formula, a measured one (COD 2228075) in space group P2_1/c. That structure has a formation energy of −1.800 eV per atom and 14.0 Å³ per atom, and is listed with 28 atoms in its primitive cell. On its own mesh of k-points, that structure's gap is 2.3 eV in r²SCAN.", "The Ag₃PO₄ in the mixture lies 12 meV per atom below a measured form, which is in space group P-43n (COD 1007043).", "No moments survive from a start with parallel spins.", "The band gap is indirect, from a point near k = (0.33, 0, 0.22) to Γ. The least direct gap lies at Γ. Here k is in the reciprocal axes of the conventional cell."]}, "run_times": {"relaxation_and_ground_state": ["The learned potential PET-MAD, first guess at the structure, which DFT may not use (28 atoms): 23 s on 4 vCPUs (AMD EPYC).", "r²SCAN single point (28 atoms, 24 k-points, spin-polarised): 40 s on 4 vCPUs (AMD EPYC).", "r²SCAN single point, 2 runs (28 atoms): 13 s (24 k-points, spin-polarised) and 17 s (108 k-points) on 16 vCPUs (AMD EPYC).", "r²SCAN relaxation, 2 runs (28 atoms): 11 s (16 k-points, 6 steps) and 12 s (24 k-points, 5 steps) on 16 vCPUs (AMD EPYC).", "r²SCAN single point with band energies, 2 runs (28 atoms, 24 k-points): 14 s (bands at 27 k-points) and 28 s (bands at 71 k-points) on 16 vCPUs (AMD EPYC).", "Together these used 30 vCPU-minutes."]}}